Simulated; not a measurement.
{"formula": "Sr2RhO5", "space_group": "Pnma", "property": "effective masses", "method": {"name": "r²SCAN without spin–orbit coupling or phonons, as the bare bands' conductivity masses, averaged over each edge's carriers at 300 K", "program": "The DFT code and BoltzTraP2 26.3.1"}, "notes": ["A carrier's mass is the harmonic mean over directions.", "The distance to the next band is the least at one k-point, among the states within 0.1 eV of the edge.", "The masses are averaged over magnetic domains.", "The moments are held in their order, which a real crystal may have lost at 300 K. Another order, even of nearly the same energy, can halve or double a heavy mass.", "The remaining notes are on the crystal's structure and ground state.", "r²SCAN can choose the wrong magnetic order, or give one to a crystal that really has none."], "caution": "Some of these results are doubtful; see the notes after them.", "structure": {"cell": {"a": 7.105, "b": 5.478, "c": 10.947}, "sites": [["Sr", "4c", 0.0249, 0.25, 0.208], ["Sr", "4c", 0.3215, 0.25, 0.9181], ["Rh", "4c", 0.316, 0.25, 0.5635], ["O", "4a", 0, 0, 0], ["O", "4c", 0.2127, 0.25, 0.3982], ["O", "4c", 0.4599, 0.25, 0.7065], ["O", "8d", 0.1606, 0.5002, 0.6151]], "relaxed_in": "r²SCAN", "starting_structure": "a calculated one from the Alexandria database"}, "values": {"electron_mass_mₑ": 5.8, "electron_masses_by_direction_mₑ": {"along a": 2.5, "along c": 14, "along b": 22}, "electron_density_of_states_mass_mₑ": 6.9, "effective_density_of_conduction_states_at_300_K_per_cm3": 4.6e+20, "distance_to_the_next_conduction_band_of_its_spin_eV": 0.0, "hole_mass_mₑ": 13, "hole_masses_by_direction_mₑ": {"along c": 8.0, "along b": 16, "along a": 21}, "hole_density_of_states_mass_mₑ": 15, "effective_density_of_valence_states_at_300_K_per_cm3": 1.5e+21, "distance_to_the_next_valence_band_of_its_spin_eV": 0.0}, "ground_state": {"method": "r²SCAN", "program": "dft", "energy_above_hull_meV_per_atom": 8, "magnetic_order": "antiferromagnetic"}, "notes_on_the_results": {"notes": ["Two bands of one spin meet at the valence top, to within 5 meV.", "The gap of these bands, 0.74 eV, is well under HSE06's, 1.55, so their edges may be other states than the real ones, or have other shapes.", "The magnetic cell is twice as large as the crystal's primitive cell. That folds the bands, so the next band can be the same one, brought from another wavevector.", "The remaining notes are on the crystal's structure and ground state.", "Without a U, the gap in r²SCAN of a compound with moments on an open d shell can be several times too narrow.", "The ground state leaves out spin–orbit coupling, which is strong on Rh, and can change or remove the moments, and with them the order and any gap."], "on_the_method": {"known_error": "We have no test on magnets or on bands as narrow as its electrons' and holes', whose masses depend strongly on the functional, and whose real carriers often hop as small polarons."}}, "run_times": {"this_property": ["r²SCAN single point with band energies, 8 runs (64 atoms, 54 k-points, spin-polarised): from 67 s (bands at 1 k-point) to 9.7 min (bands at 160 k-points) on 16 vCPUs (Intel Xeon), summing to 49 min.", "BoltzTraP2, band interpolation and Boltzmann transport (64 atoms, 64 bands, 349 irreducible k-points): 8 s on 4 vCPUs (Intel Xeon).", "Together these used 13 vCPU-hours."]}}